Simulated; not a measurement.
{"formula": "Na2SrSnS4", "space_group": "R3c", "property": "Bader charges", "method": {"name": "r²SCAN, with Bader's analysis of the density", "program": "our DFT code", "known_error": "In our tests on over 100 crystals, our DFT code's and VASP's mean charges of an element differed by 0.01 e in the median, and by about 0.3 e at most, in perchlorates, where our DFT code's match a calculation with all the electrons."}, "notes": ["Sites are numbered by element in the order of the structure's list, and are given only where an element's atoms differ by 0.05 e or more.", "A Bader charge is not an oxidation state: in a salt it's usually smaller, and in an alloy it also counts how the atoms share the space.", "Our own script averages the atoms' charges, and gives any maximum of the density on a bond between two like atoms of a non-metal or metalloid to those atoms.", "The values leave out spin–orbit coupling.", "The remaining notes are on the crystal's structure and ground state.", "The gap in r²SCAN is typically 20 to 30% too narrow, by our tests."], "values": {"mean_charges_e": {"Na": 0.86, "Sr": 1.58, "Sn": 1.56, "S": -1.21}, "charges_of_unlike_sites_e": {"S1": -1.24, "S2": -1.14, "S3": -1.24, "S4": -1.25}, "mean_basin_volumes_Å3": {"Na": 9.6, "Sr": 19.7, "Sn": 17.5, "S": 35.0}}, "structure": {"cell": {"a": 23.924, "c": 7.146}, "sites": [["Na", "18b", 0.0041, 0.4636, 0], ["Na", "18b", 0.0682, 0.359, 0.8117], ["Sr", "18b", 0.1444, 0.011, 0.2661], ["Sn", "18b", 0.003, 0.191, 0.7658], ["S", "18b", 0.0039, 0.2589, 0.5167], ["S", "18b", 0.0088, 0.0999, 0.6562], ["S", "18b", 0.0786, 0.2557, 0.0003], ["S", "18b", 0.1882, 0.4269, 0.6158]], "relaxed_in": "r²SCAN", "starting_structure": "a measured one from the Crystallography Open Database"}, "ground_state": {"method": "r²SCAN", "program": "our DFT code", "energy_above_hull_meV_per_atom": 19, "magnetic_order": "none"}, "run_times": {"this_property": ["Our DFT code, r²SCAN single point with Bader charges (48 atoms, 54 k-points): 52 s on 16 vCPUs (AMD EPYC)."]}}